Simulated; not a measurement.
{"formula": "HgCd3Te4", "space_group": "P-4m2", "property": "point defect", "of": {"defect": "Tm on Hg's site"}, "method": {"name": "HSE06 supercell at one k-point, with the atoms held where r²SCAN+rVV10 left them after a search in PBEsol, and corrected for its size, with the 4f electrons of Tm held in the core, as many as Tm³⁺ has", "program": "VASP 6.6.1, with our DFT code for the band gap and the permittivities, and pydefect 0.10.1 for the correction", "known_error": "This sort of defect wasn't checked systematically, but donors' levels deeper than 0.1 eV were 0.3 eV from measured ones on average, and anion vacancies' 0.5 eV; any level at which the 4f shell of Tm gains or loses an electron is missing, and so is any charge that needs one."}, "notes": ["Charges from +1 to −1 were calculated, in a supercell of 48 atoms whose images lie 10.3 Å apart. There, at one mean-value k-point, away from Γ, VASP relaxed nine defect structures with PBEsol, and then, with r²SCAN+rVV10, the best at each charge that the defect held. A relaxation stops, often at its first step in the second functional, once it is predicted to gain under 4 meV more in the first or 8 meV in the second, and that gain is counted. One that runs out of steps may have up to 50 meV left. The size correction (after Kumagai and Oba) uses a static permittivity of 12.3 to 13.4 by axis.", "Only the nearest neighbours are listed, so longer bonds may be left out.", "A shallow level's depth isn't the hybrid's own, since the model takes its mass and permittivity from the study in r²SCAN.", "The remaining notes are on the crystal's structure and ground state.", "The ground state's two gaps alone don't show whether spin–orbit coupling has inverted the bands.", "Without spin–orbit coupling, a narrow gap in r²SCAN+rVV10 of a compound of Sb, Te, Hg or Tl can be too wide as well as too narrow.", "With spin–orbit coupling a gap in r²SCAN+rVV10 is usually too narrow, unless the bands are inverted, so it needn't be nearer the real one than the gap without."], "caution": "Some of these results are doubtful; see the notes after them.", "structure": {"cell": {"a": 4.611, "c": 13.03}, "sites": [["Hg", "1a", 0, 0, 0], ["Cd", "1d", 0, 0, 0.5], ["Cd", "2f", 0.5, 0.5, 0.2501], ["Te", "2g", 0, 0.5, 0.1256], ["Te", "2g", 0, 0.5, 0.625]], "relaxed_in": "r²SCAN+rVV10", "starting_structure": "a calculated one from the Alexandria database"}, "values": {"host_band_gap_eV": 1.11, "stable_charges": [1, 0], "transition_levels": [{"charges": "+1/0", "above_valence_band_eV": 1.11, "below_conduction_band_eV": 0.0, "kind": "shallow donor"}]}, "ground_state": {"method": "r²SCAN+rVV10", "program": "our DFT code", "energy_above_hull_meV_per_atom": 3, "magnetic_order": "none"}, "notes_on_the_results": {"notes": ["VASP then ran HSE06 on two of the defect's structures and on the perfect cell, with the atoms held. Those are the states that were stable in r²SCAN or might become so, and the hybrid hasn't tested any other charge. The valence-band top is the perfect cell's highest level, moved by r²SCAN's step from its k-point to the true top, and the gap of 1.1 eV is HSE06's by our DFT code. These values leave out spin–orbit coupling, which narrows the ground state's gap by 0.25 eV.", "As the Fermi level rises through the gap, the defect's charge goes from +1 to 0. (+1/0) is shallow: no deeper state of its electron was found, and a hydrogen-like model with a calculated band mass of 0.086 free-electron masses binds it by under 0.01 eV. No negative state was found to be stable in the gap.", "Counting from the valence-band top, the study from r²SCAN+rVV10's energies, in the same gap, has (+1/0) shallow, under 0.01 eV from the conduction-band bottom by a hydrogen-like model.", "At a charge of +1, it has 4 Te at 2.90 Å, where Hg had 4 Te at 2.83 Å.", "In HSE06 some of the charge is in a band at a charge of 0, so that state is left out.", "The 4f electrons of Tm are held in the core, so any band edge, level or trapping that they would bring is left out. At a charge of −1 the extra electrons spread widely from each of the search's usual starting structures that settled in PBEsol, whose conduction band lies too low. So four distorted starting structures were relaxed again at a k-point where that band lies 0.29 eV higher. The lowest structure that kept those electrons localised was relaxed in r²SCAN+rVV10 at the usual k-point, and kept them there too.", "These further numbers aren't settled. A state at a charge of 0 isn't counted, since some of the charge is in a band. If it is counted, then by HSE06's own states, at +1 and 0, (+1/0) lies 0.78 eV inside the conduction band. The energy of so spread an electron depends on the cell. At its one k-point, the perfect crystal's lowest empty level lies 1.04 eV above the conduction-band bottom, and the electron gains up to 0.08 eV by exchange with itself."]}, "run_times": {"this_property": ["Our DFT code, r²SCAN single point, 2 runs (8 atoms): 8 s (32 k-points) and 12 s (128 k-points) on 4 vCPUs (AMD EPYC).", "Our DFT code, r²SCAN single point with band energies, 3 runs (8 atoms): from 11 s (100 k-points, bands at 3 k-points) to 29 s (100 k-points, bands at 63 k-points) on 4 vCPUs (AMD EPYC), summing to 52 s.", "Our DFT code, HSE06 single point (8 atoms, 50 k-points): 45 s on 16 vCPUs (AMD EPYC).", "Our DFT code, r²SCAN DFPT Γ-point phonons, permittivity and Born charges with their ground state (8 atoms, 128 k-points, further k-points of its own for the field's response): 83 s on 16 vCPUs (AMD EPYC).", "pydefect, finite-size charge corrections, 10 runs: 2 to 3 s each on 4 vCPUs (Intel Xeon), summing to 22 s.", "Its runs, timed or not, include those on the perfect crystal, and the semilocal search for the defect's structures."]}}